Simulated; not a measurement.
{"material": "amorphous Zr₆₂Hf₃₈ oxynitride with 38% N", "nominal_atomic_percent": {"Hf": 14.18, "N": 23.82, "O": 38.87, "Zr": 23.13}, "how_its_cells_were_made": "The learned potential PET-MAD-S 1.6 cooled 6 melts of about 101 atoms (starting temperature 4300 to 4500 K) at 98 to 850 K/ps, with its pressure corrected to DFT's, to 45% of their starting temperature, and then to 300 K in a few ps. VASP, in r²SCAN+rVV10 without spin, then relaxed each glass's atoms and volume at 0 K. Springs kept the hot anions from pairing. So fast a quench leaves more disorder than a real glass has, and the composition may really crystallise or unmix.", "cell": "Number 3 of 6. One cell's values scatter about the glass's.", "atoms_in_the_cell": {"Hf": 15, "N": 24, "O": 40, "Zr": 23}, "structure": {"method": "A learned potential's quench, last relaxed in r²SCAN+rVV10 by our DFT code.", "cubic_cell_side_angstrom": 10.82, "positions_angstrom": {"Hf": [[10.6, 2.73, 2.86], [10.55, 5.08, 0.16], [5.74, 4.24, 6.13], [8.85, 6.31, 6.05], [7.55, 7.55, 0.82], [5.24, 4.66, 1.18], [3.57, 6.67, 5.57], [6.21, 7.3, 3.76], [3.27, 5.3, 8.61], [0.05, 3.63, 8.21], [1.16, 4.31, 5.23], [8.7, 9.23, 4.5], [3.46, 1.97, 6.62], [6.17, 10.33, 2.35], [2.97, 9.79, 5.12]], "N": [[3.78, 6.14, 1.45], [0.01, 7.69, 9.04], [7.35, 9.84, 7.57], [2.32, 10.01, 9.67], [10.17, 0.85, 2.41], [1.8, 1.06, 0.92], [7.78, 4.63, 5.33], [10.04, 8.09, 6.29], [0.79, 6.61, 1.41], [10.52, 5.17, 6.66], [7.94, 6.87, 7.91], [3.54, 3.48, 1.61], [4.39, 8.21, 4.37], [9.35, 3.95, 9.59], [7.76, 8.94, 2.45], [2.17, 6.09, 4.07], [6.17, 6.53, 10.46], [8.94, 6.84, 3.92], [2.4, 8.21, 6.48], [1.81, 8.82, 3.59], [1.41, 4.75, 9.52], [3.03, 7.31, 9.34], [8.21, 9.11, 10.32], [4.22, 3.6, 7.63]], "O": [[5.42, 8.21, 2.0], [7.41, 0.72, 1.34], [4.12, 3.35, 5.14], [4.77, 9.47, 6.53], [9.54, 0.91, 10.55], [9.24, 3.87, 1.46], [6.83, 5.92, 2.28], [10.66, 4.89, 3.58], [5.8, 3.41, 2.79], [4.26, 0.76, 5.08], [10.66, 2.61, 4.93], [1.49, 0.42, 4.5], [1.13, 2.11, 9.18], [5.32, 5.77, 4.73], [4.34, 0.49, 2.41], [10.2, 9.15, 3.09], [2.99, 8.89, 1.02], [7.1, 1.53, 9.47], [0.86, 3.7, 1.17], [1.93, 3.22, 3.6], [9.75, 2.21, 7.22], [6.73, 4.17, 8.01], [4.95, 1.03, 7.8], [2.3, 5.46, 6.73], [8.88, 6.27, 0.18], [7.17, 7.95, 5.45], [10.57, 10.52, 8.05], [4.86, 6.31, 7.22], [1.56, 2.78, 6.65], [5.43, 9.95, 0.3], [0.21, 9.59, 0.61], [9.42, 0.11, 5.38], [5.22, 8.84, 8.96], [4.21, 4.29, 10.1], [6.84, 10.46, 4.34], [2.34, 0.12, 6.89], [6.69, 3.77, 10.71], [4.05, 1.7, 10.2], [8.63, 2.84, 3.58], [6.62, 2.22, 5.98]], "Zr": [[6.27, 7.95, 7.36], [7.66, 5.35, 9.35], [9.3, 8.91, 8.18], [9.14, 10.24, 1.34], [4.15, 2.43, 3.28], [6.77, 10.35, 9.56], [3.49, 0.07, 0.4], [8.38, 4.89, 3.26], [0.22, 7.19, 3.36], [2.42, 2.95, 10.7], [0.29, 0.85, 6.25], [0.59, 0.33, 9.9], [8.33, 2.45, 0.1], [1.36, 8.0, 10.55], [2.19, 4.94, 2.28], [4.59, 7.77, 10.73], [1.04, 10.53, 2.59], [3.3, 7.76, 2.69], [0.78, 7.05, 7.26], [6.1, 0.2, 6.21], [8.57, 2.71, 5.57], [3.3, 9.25, 8.08], [5.44, 2.79, 9.07]]}}, "density": {"method": "The volume that VASP's r²SCAN+rVV10 gave after the learned potential's quench.", "known_error": "It was 4% from the measured density (root mean square) in 45 oxide glasses and dense films.", "g_per_cm3": 7.54}, "thermal_conductivity": {"method": "Calculated by the harmonic theory of Allen and Feldman, in r²SCAN+rVV10 without spin, by our plane-wave PAW DFT code. That relaxed the cell's atoms again at its volume, to 0.003 eV/Å, and found its force constants by perturbation theory, at 500 eV and Γ. They were interpolated to 4×4×4 wavevectors, with the long-ranged forces of the Born charges. A mode's diffusivity sums its couplings to the others by the heat flux, and we gave that sum's delta function a Gaussian's standard deviation of 1.1 meV, which is four spacings of the lower half of the modes. The modes have Bose–Einstein statistics, and the structure is frozen at every temperature. Anharmonicity, the long free paths of sound waves, any electrons' heat and a film's interfaces are left out.", "known_error": "It usually reads low, and it failed its check on films. For about 55 bulk oxide glasses at room temperature, it gave a median 0.8 of the measured value, and 0.65 to 1.1 for eight in ten. About a quarter of those were measured as diffusivities, which we multiplied by our own heat capacities. For 19 oxide and nitride films the median was 0.8 too, but that range was 0.5 to 1.6, and it predicted the changes between one laboratory's films no better than assuming none. In–Zn and In–Ga–Zn oxides read 0.45 to 0.75, and no oxide of Hf or Zr could be checked. Other temperatures are nearly unchecked, and the cold values can be much lower still, as Si₃N₄'s was at 100 K.", "at_300_k_w_per_m_k": 0.936, "along_x_y_and_z_at_300_k_w_per_m_k": [0.954, 0.939, 0.916], "by_temperature_w_per_m_k": {"100 K": 0.433, "150 K": 0.621, "200 K": 0.763, "250 K": 0.865, "300 K": 0.936, "400 K": 1.02, "500 K": 1.07, "600 K": 1.1}}, "dielectric_response": {"method": "Perturbation theory in r²SCAN+rVV10 by our DFT code, on a shifted 2×2×2 mesh, with the ions' part from the harmonic modes at Γ. One soft mode can dominate that part in a cell.", "known_error": "These weren't themselves checked against measurements. In 356 oxide cells both constants were a median 2% above those of a method in VASP, whose static constant erred by about 25% against measured oxides. That one was 1.6 to 1.8 times too high for five of nine films with much La or Zr, and only 0.4 to 0.6 of the four highest measured constants, those of Nb₂O₅, SrTa₂O₆, LaLuO₃ and a bismuth borate.", "electronic_dielectric_constant": 6.17, "static_dielectric_constant": 30.3, "mean_born_charges_e": {"Hf": 5.09, "N": -3.46, "O": -2.78, "Zr": 5.13}}, "notes_on_the_results": {"remarks": ["3 of the 6 melts showed Bragg peaks at first, and ended amorphous only when cooled again, faster."]}, "run_times": ["r²SCAN+rVV10 relaxation, perturbation theory with a field and Allen–Feldman sums in our DFT code (102 atoms): 808 s on 16 vCPUs (AMD EPYC)."]}